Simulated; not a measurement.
{"formula": "LaAu2As2", "space_group": "Cmcm", "property": "relaxed structure and formation energy", "method": {"name": "r²SCAN", "program": "dft", "known_error": "On compounds other than oxides and halides in our tests, it missed measured formation enthalpies by 0.06 eV per atom and volumes by 1.6% on average. Its competing phases and elements may have used any of our builds. Put on one zero, their energies agreed within 0.13 meV per atom in nine of ten, but about one magnetic run in fifty ended in another state."}, "notes": ["A learned potential took the relaxation's first steps, and DFT finished it. No distortion of lower symmetry was looked for, except any that an order of spins or orbitals brings, so the crystal may be unstable against one.", "The values with spin–orbit coupling rest on a further run, with no atom moved. All the others leave it out.", "The hull is built from a list of measured and predicted phases of these elements, in the same method. Most of those were relaxed by a learned potential and then loosely by DFT, which in a few left the potential's cell as it was.", "In our tests the cohesive energies of 22 transition metals missed by 0.4 eV per atom on average, and a compound carries its elements' errors in proportion.", "The states at the Fermi level are averaged over about 0.1 eV.", "A label such as Au1 counts that element's sites, in the structure's order.", "The formation energy is relative to double hcp La, fcc Au and black As (not its usual form).", "Our list of phases has no other structure of this formula, so none was compared."], "values": {"formation_energy_eV_per_atom": -0.712, "energy_above_hull_meV_per_atom": 41, "cohesive_energy_eV_per_atom": 4.01, "band_gap_eV": 0.0, "states_at_fermi_level_per_eV_per_atom": 0.33, "unenhanced_sommerfeld_coefficient_mJ_per_K2_per_mol_of_atoms": 0.79, "density_g_per_cm3": 10.54, "volume_Å3_per_atom": 21.52, "magnetic_order": "none", "formation_energy_with_spin_orbit_eV_per_atom": -0.713, "band_gap_with_spin_orbit_eV": 0.0, "states_at_fermi_level_with_spin_orbit_per_eV_per_atom": 0.34, "dimensions_of_bonding": 3, "is_polar": false, "nearest_neighbours_Å": {"Au–As": 2.7, "As–As": 2.93, "La–As": 3.11}, "neighbours": {"La": "8 As (4 at 3.11, 2 at 3.17 and 2 at 3.19 Å) and 4 Au (2 at 3.45 and 2 at 3.53 Å)", "Au1": "2 As at 2.75 Å, 8 Au (2 at 2.89, 4 at 2.93 and 2 at 2.96 Å) and 2 La at 3.53 Å", "Au2": "2 As at 2.70 Å, 8 Au (4 at 2.93, 2 at 2.96 and 2 at 3.02 Å) and 2 La at 3.45 Å", "As1": "4 Au (2 at 2.70 and 2 at 2.75 Å) and 4 La at 3.11 Å", "As2": "4 As at 2.93 Å and 4 La (2 at 3.17 and 2 at 3.19 Å)"}, "lowest_mixture_of_other_formulas": [{"formula": "La2AuAs3", "space_group": "Pnma", "share_of_atoms": 0.6, "formation_energy_eV_per_atom": -1.241, "structure_is_by_analogy": true}, {"formula": "Au", "share_of_atoms": 0.233}, {"formula": "Au2As3", "space_group": "C2/m", "share_of_atoms": 0.167, "formation_energy_eV_per_atom": -0.048, "structure_is_by_analogy": true}], "energy_above_that_mixture_meV_per_atom": 41}, "structure": {"cell": {"a": 4.152, "b": 25.141, "c": 4.123}, "sites": [["La", "4c", 0, 0.154, 0.25], ["Au", "4c", 0, 0.5403, 0.25], ["Au", "4c", 0, 0.9562, 0.25], ["As", "4c", 0, 0.3874, 0.25], ["As", "4c", 0, 0.7502, 0.25]], "relaxed_in": "r²SCAN", "before_relaxation": {"source": "a calculated one from the Alexandria database", "space_group": "Cmcm", "cell": {"a": 4.191, "b": 24.914, "c": 4.166}, "sites": [["La", "4c", 0, 0.1542, 0.25], ["Au", "4c", 0, 0.5416, 0.25], ["Au", "4c", 0, 0.9554, 0.25], ["As", "4c", 0, 0.3849, 0.25], ["As", "4c", 0, 0.7502, 0.25]]}}, "notes_on_the_results": {"notes": ["Through its 8 As, La shares faces with 4 La, edges with 4 La, and corners with 4 La. That count leaves out Au.", "The relaxed crystal is itself among the listed phases, one from Alexandria.", "No lower state came from starting with parallel spins."]}, "run_times": {"relaxation_and_ground_state": ["The learned potential PET-MAD, first guess at the structure, which DFT may not use (10 atoms): 15 s on 4 vCPUs (Intel Xeon).", "r²SCAN single point, 5 runs (10 atoms): from 10 s (60 k-points, spin-polarised) to 31 s (144 k-points, spin-polarised, light settings) on 4 vCPUs, summing to 92 s.", "r²SCAN relaxation (10 atoms, 243 k-points, 6 steps): 15 s on 16 vCPUs (AMD EPYC).", "r²SCAN single point with band energies (10 atoms, 196 k-points, bands at 179 k-points): 14 s on 16 vCPUs (AMD EPYC).", "r²SCAN single point with density of states (10 atoms, 100 k-points, 800-point k-mesh for the density of states): 11 s on 16 vCPUs (AMD EPYC).", "r²SCAN+SOC single point with density of states (10 atoms, 100 k-points, 800-point k-mesh for the density of states): 30 s on 16 vCPUs (AMD EPYC).", "Together these used 26 vCPU-minutes."]}}